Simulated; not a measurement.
{"formula": "TlInGa2Br8", "space_group": "I-4m2", "property": "electric field gradients and quadrupole couplings", "method": {"name": "r²SCAN+rVV10", "program": "dft", "known_error": "In our tests on 74 crystals, 83 quadrupole couplings of various elements lay typically 10% from the measured ones, and within 25% four times in five, though small ones can be far off."}, "notes": ["The gradients are for atoms at rest. Vzz is the tensor's principal value of largest size. A coupling is the size of eQVzz/h, for the isotope's tabulated quadrupole moment Q (Stone, IAEA, INDC(NDS)-0833, 2021). A site's number counts its element's sites in the structure's order.", "Spin–orbit coupling is left out, which can move the gradients at and beside Tl and In. In our tests it moved some heavy elements' by next to nothing, and Bi's in Bi₂Se₃ by over half.", "We haven't compared a gradient at Tl with measurement, so the known error doesn't cover it.", "The remaining notes are on the crystal's structure and ground state.", "Without spin–orbit coupling, the gap in r²SCAN+rVV10 of a halide of Tl or Pb is typically about 10% too narrow.", "With spin–orbit coupling a gap in r²SCAN+rVV10 is usually too narrow, so it needn't be nearer the real one than the gap without."], "structure": {"cell": {"a": 10.2, "c": 8.393}, "sites": [["Tl", "2a", 0, 0, 0], ["In", "2c", 0, 0.5, 0.25], ["Ga", "2b", 0, 0, 0.5], ["Ga", "2d", 0, 0.5, 0.75], ["Br", "8i", 0.1853, 0, 0.6647], ["Br", "8i", 0.3163, 0, 0.0837]], "relaxed_in": "r²SCAN+rVV10", "starting_structure": "a calculated one from the Alexandria database"}, "values": {"sites": {"Tl": {"Vzz_1e21_V_per_m2": -4.82, "asymmetry": 0.0}, "In": {"Vzz_1e21_V_per_m2": -2.0, "asymmetry": 0.0, "isotope": "115In", "quadrupole_coupling_size_MHz": 37.4, "highest_NQR_line_MHz": 6.23}, "Ga1": {"Vzz_1e21_V_per_m2": -0.56, "asymmetry": 0.0, "isotope": "69Ga", "quadrupole_coupling_size_MHz": 2.31, "highest_NQR_line_MHz": 1.15}, "Ga2": {"Vzz_1e21_V_per_m2": -0.77, "asymmetry": 0.0, "isotope": "69Ga", "quadrupole_coupling_size_MHz": 3.19, "highest_NQR_line_MHz": 1.6}, "Br1": {"Vzz_1e21_V_per_m2": 39.2, "asymmetry": 0.2, "Vzz_axis": "towards a neighbouring Ga", "isotope": "79Br", "quadrupole_coupling_size_MHz": 292, "highest_NQR_line_MHz": 147}, "Br2": {"Vzz_1e21_V_per_m2": 38.5, "asymmetry": 0.22, "Vzz_axis": "towards a neighbouring Ga", "isotope": "79Br", "quadrupole_coupling_size_MHz": 287, "highest_NQR_line_MHz": 145}}}, "ground_state": {"method": "r²SCAN+rVV10", "program": "dft", "energy_above_hull_meV_per_atom": 41, "magnetic_order": "none"}, "notes_on_the_results": {"notes": ["By Löwdin's projections, Br1's p orbital along the axis of Vzz holds 1.54 electrons, and the two across it 1.89 each on average; Br2's p orbital along the axis of Vzz holds 1.54 electrons, and the two across it 1.88 each on average. These counts move charge from anions to cations, so they compare only between sites with like neighbours, and to about 0.03 electron. In our tests such counts followed large changes of a gradient, but not always those of about 10%."]}, "run_times": {"this_property": ["r²SCAN+rVV10 single point with electric field gradients (12 atoms, 5×5×5 k-mesh): 46 s on 4 vCPUs (Intel Xeon).", "r²SCAN+rVV10 single point (12 atoms, 5×5×5 k-mesh): 59 s on 4 vCPUs (Intel Xeon).", "Together these used 7.0 vCPU-minutes."]}}